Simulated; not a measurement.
{"formula": "MgCu4Zn", "space_group": "F-43m", "property": "plasma frequency and Fermi velocity", "method": {"name": "r²SCAN", "program": "The DFT code and BoltzTraP2 26.3.1", "known_error": "In our tests on 28 metals, its plasma frequencies missed the measured ones by 13% in the median and were mostly too high, most of all in the magnets Fe and FeSn, at 1.7 and 2.6 times the measured."}, "notes": ["BoltzTraP2 interpolated the bands from 220 irreducible k-points. The sums over the Fermi surface are at 300 K, without spin–orbit coupling. The plasma frequency is Drude's, unscreened. All electrons are taken to have one mean free path λ, which isn't calculated. Correlations that make electrons heavier are left out."], "values": {"plasma_frequency_eV": 7.56, "rms_fermi_velocity_1e5_m_per_s": 9.05, "resistivity_times_mean_free_path_1e-16_ohm_m2": 8.37}, "structure": {"cell": {"a": 6.845}, "sites": [["Mg", "4a", 0, 0, 0], ["Cu", "16e", 0.6248, 0.6248, 0.6248], ["Zn", "4c", 0.25, 0.25, 0.25]], "relaxed_in": "r²SCAN", "starting_structure": "a calculated one from the Alexandria database"}, "ground_state": {"method": "r²SCAN", "program": "dft", "energy_above_hull_meV_per_atom": 50, "magnetic_order": "none"}, "notes_on_the_results": {"notes": ["On their own k-mesh, these sums have 0.36 states per eV and atom at the Fermi level."]}, "run_times": {"this_property": ["r²SCAN single point with band energies, 5 runs (6 atoms, 8×8×8 k-mesh): from 10 s (bands at 45 k-points) to 29 s (bands at 320 k-points) on 4 vCPUs (AMD EPYC), summing to 95 s.", "BoltzTraP2, band interpolation and Boltzmann transport, 3 runs (6 atoms, 5 bands): from 7 s (45 irreducible k-points) to 10 s (220 irreducible k-points) on 4 vCPUs (AMD EPYC), summing to 26 s.", "Together these used 8.1 vCPU-minutes."]}}